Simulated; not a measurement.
{"formula": "C14H12N2NiO4", "space_group": "P2_1/c", "property": "electric field gradients and quadrupole couplings", "method": {"name": "r²SCAN+rVV10", "program": "our DFT code", "known_error": "In our tests on 74 crystals, 83 quadrupole couplings of various elements lay typically 10% from the measured ones, and within 25% four times in five, though small ones can be far off."}, "notes": ["The gradients are for atoms at rest. Vzz is the tensor's principal value of largest size. A coupling is the size of eQVzz/h, for the isotope's tabulated quadrupole moment Q (Stone, IAEA, INDC(NDS)-0833, 2021). A site's number counts its element's sites in the structure's order.", "The gradient at Ni is less sure than the known error says. In our repeats of gradients over 0.3 × 10²¹ V/m² that passed our other checks, our DFT code's and VASP's sizes differed by over a quarter at 17 of 48 sites of Ni and 12 of 44 of Ir, against 4% of all others.", "Our tests had no ²H, and no ¹⁴N in a molecule. Where water or a CH₃, NH₃ or NH₄ group turns, a measured coupling is an average, and can be far smaller."], "caution": "Some of these results are doubtful; see the notes after them.", "structure": {"cell": {"a": 4.804, "b": 7.309, "c": 17.265, "beta": 88.77}, "sites": [["N", "4e", 0.144, 0.1782, 0.0641], ["H", "4e", 0.0136, 0.1607, 0.7517], ["H", "4e", 0.0972, 0.6619, 0.9832], ["H", "4e", 0.1019, 0.0559, 0.3274], ["H", "4e", 0.2883, 0.6187, 0.2785], ["H", "4e", 0.389, 0.2161, 0.6476], ["H", "4e", 0.4643, 0.0517, 0.4265], ["Ni", "2a", 0, 0, 0], ["C", "4e", 0.1732, 0.1626, 0.7949], ["C", "4e", 0.2242, 0.1779, 0.3371], ["C", "4e", 0.324, 0.0068, 0.8104], ["C", "4e", 0.3341, 0.1617, 0.1155], ["C", "4e", 0.4203, 0.668, 0.59], ["C", "4e", 0.425, 0.1743, 0.3931], ["C", "4e", 0.4737, 0.5054, 0.6319], ["O", "4e", 0.0403, 0.1462, 0.5585], ["O", "4e", 0.2366, 0.676, 0.5348]], "relaxed_in": "r²SCAN+rVV10", "starting_structure": "a measured one from the Crystallography Open Database"}, "values": {"sites": {"N": {"Vzz_1e21_V_per_m2": 8.51, "asymmetry": 0.45, "Vzz_axis": "towards a neighbouring O", "isotope": "14N", "quadrupole_coupling_size_MHz": 4.21, "highest_NQR_line_MHz": 3.62}, "H1": {"Vzz_1e21_V_per_m2": 2.96, "asymmetry": 0.09, "isotope": "2H", "quadrupole_coupling_size_MHz": 0.204, "highest_NQR_line_MHz": 0.158}, "H2": {"Vzz_1e21_V_per_m2": 2.89, "asymmetry": 0.24, "isotope": "2H", "quadrupole_coupling_size_MHz": 0.2, "highest_NQR_line_MHz": 0.162}, "H3": {"Vzz_1e21_V_per_m2": 2.91, "asymmetry": 0.05, "isotope": "2H", "quadrupole_coupling_size_MHz": 0.201, "highest_NQR_line_MHz": 0.154}, "H4": {"Vzz_1e21_V_per_m2": 2.88, "asymmetry": 0.07, "isotope": "2H", "quadrupole_coupling_size_MHz": 0.199, "highest_NQR_line_MHz": 0.153}, "H5": {"Vzz_1e21_V_per_m2": 2.74, "asymmetry": 0.08, "isotope": "2H", "quadrupole_coupling_size_MHz": 0.189, "highest_NQR_line_MHz": 0.146}, "H6": {"Vzz_1e21_V_per_m2": 2.91, "asymmetry": 0.07, "isotope": "2H", "quadrupole_coupling_size_MHz": 0.201, "highest_NQR_line_MHz": 0.154}, "Ni": {"Vzz_1e21_V_per_m2": -19.3, "asymmetry": 0.34, "isotope": "61Ni", "quadrupole_coupling_size_MHz": 75.6, "highest_NQR_line_MHz": 38.5}, "C1": {"Vzz_1e21_V_per_m2": 2.04, "asymmetry": 0.26}, "C2": {"Vzz_1e21_V_per_m2": 3.31, "asymmetry": 0.07}, "C3": {"Vzz_1e21_V_per_m2": 2.91, "asymmetry": 0.33}, "C4": {"Vzz_1e21_V_per_m2": 2.44, "asymmetry": 0.77}, "C5": {"Vzz_1e21_V_per_m2": -3.16, "asymmetry": 0.41}, "C6": {"Vzz_1e21_V_per_m2": 1.88, "asymmetry": 0.44}, "C7": {"Vzz_1e21_V_per_m2": 1.25, "asymmetry": 0.87}, "O1": {"Vzz_1e21_V_per_m2": 21.7, "asymmetry": 0.71, "isotope": "17O", "quadrupole_coupling_size_MHz": 13.4, "highest_NQR_line_MHz": 3.72}, "O2": {"Vzz_1e21_V_per_m2": 12.5, "asymmetry": 0.11, "isotope": "17O", "quadrupole_coupling_size_MHz": 7.75, "highest_NQR_line_MHz": 2.32}}}, "ground_state": {"method": "r²SCAN+rVV10", "program": "our DFT code", "energy_above_hull_meV_per_atom": 288, "magnetic_order": "none"}, "notes_on_the_results": {"notes": ["By Löwdin's projections, N's p orbital along the axis of Vzz holds 0.96 electrons, and the two across it 1.38 each on average. These counts move charge from anions to cations, so they compare only between sites with like neighbours, and to about 0.03 electron. In our tests such counts followed large changes of a gradient, but not always those of about 10%.", "Where the asymmetry is near 1, Vzz's sign and axis say little.", "The remaining notes are on the crystal's structure and ground state.", "Its volume ends 7% smaller than in the measured structure from which it began. The calculation leaves out thermal and zero-point expansion.", "In our tests on crystals of molecules, so narrow a gap in r²SCAN+rVV10 was typically 40 to 50% narrower than HSE06's."]}, "run_times": {"this_property": ["Our DFT code, r²SCAN+rVV10 single point with electric field gradients (66 atoms, 64 k-points): 35 s on 16 vCPUs (Intel Xeon).", "Our DFT code, r²SCAN+rVV10 single point (66 atoms, 64 k-points): 31 s on 16 vCPUs (AMD EPYC).", "Together these used 18 vCPU-minutes."]}}